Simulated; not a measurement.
{"formula": "Si", "crystal": "Si", "space_group": "Fd-3m", "property": "how much a point defect lowers the lattice thermal conductivity", "of": {"defect": "Zr on Si's site", "site": "8a (0.125, 0.125, 0.125)", "charge": 1, "unpaired_electrons": 1, "masses_amu": {"Zr": 91.2, "Si": 28.1}, "1e20_per_cm3_as_percent_of_the_atoms": 0.2}, "method": {"programs": "VASP 6.6.1, with our own scripts for the relaxations and force constants", "steps": ["The defect's spin and starting structure were taken from a separate search of ours in VASP, among several structures.", "The aim was to relax it in r²SCAN in supercells of 64 and 216 sites, and in HSE06 and PBEsol in 64, in a uniform background charge, and to take its force constants from moving the nearby atoms by ±0.02 Å, for its scattering of phonons. The runs have a cutoff of 420 eV and one k-point, away from Γ, but for r²SCAN's relaxation in the small supercell, which has 4 symmetric ones."], "sites_in_the_supercells": {"small": 64, "large": 216}}, "no_result": "Relaxed in r²SCAN, in the small supercell with 4 symmetric k-points, its highest filled level lies only 0.07 eV below the lowest empty one of that spin. Its vibrations would then mix those levels, which force constants don't describe.", "structure": {"host": {"cell_in_Å": {"r²SCAN": {"a": 5.44}, "HSE06": {"a": 5.432}, "PBEsol": {"a": 5.436}}, "sites_in_r²SCAN": [["Si", "8a", 0.125, 0.125, 0.125]], "origin_choice": 2, "starting_structure": "a measured one from the Crystallography Open Database"}}, "notes": ["VASP prints its BRMIX warning once in a charged cell's first, rough run, since that starts from neutral atoms' density. That one is harmless."], "run_times": ["r²SCAN relaxation in VASP (64 atoms): 763 s on 32 vCPUs (AMD EPYC)."]}